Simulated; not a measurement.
{"formula": "ZnTaO3F", "space_group": "P-1", "property": "spin–orbit splittings at the band edges", "method": {"name": "r²SCAN with spin–orbit coupling", "program": "dft", "known_error": "In our tests on 11 semiconductors with no atom heavier than tellurium, r²SCAN's split-off energies were typically 5% under the measured ones (in Carrier and Wei, arXiv:cond-mat/0403409), while its gaps are usually too narrow, and its spin splittings have had only one test against measurement (Sakano et al., arXiv:1205.3005)."}, "notes": ["The bands, and so the gap, were made self-consistent with spin–orbit coupling, with no atom moved.", "The crystal has an inversion, which with time reversal keeps every level twofold, so no band's spins are split.", "Coordinates of k are in the reciprocal axes of the conventional cell.", "The remaining notes are on the crystal's structure and ground state.", "In a wide-gap oxide of Ti, V, Nb, Ta, Mo or W, the gap in r²SCAN is typically 0 to 15% below the measured edge of absorption, by our tests."], "structure": {"cell": {"a": 3.788, "b": 6.655, "c": 6.503, "alpha": 69.05, "beta": 88.51, "gamma": 87.3}, "sites": [["Zn", "2i", 0.1253, 0.3488, 0.2076], ["Ta", "2i", 0.2494, 0.1603, 0.7856], ["O", "2i", 0.212, 0.384, 0.9021], ["O", "2i", 0.2431, 0.3097, 0.4955], ["O", "2i", 0.2504, 0.9191, 0.1417], ["F", "2i", 0.2679, 0.8665, 0.739]], "relaxed_in": "r²SCAN", "starting_structure": "a calculated one from the Open Quantum Materials Database"}, "values": {"r²SCAN_gap_without_the_coupling_eV": 4.74, "r²SCAN_gap_with_the_coupling_eV": 4.72, "valence_top_at": "near k = (0.49, −0.36, 0.12)", "conduction_bottom_at": "zone-boundary point k = (0, 0.5, 0.5)", "valence_spin_splitting_meV": 0, "valence_spin_splitting_coefficient_α_eV_Å": 0, "conduction_spin_splitting_meV": 0, "conduction_spin_splitting_coefficient_α_eV_Å": 0}, "ground_state": {"method": "r²SCAN", "program": "dft", "energy_above_hull_meV_per_atom": 33, "magnetic_order": "none"}, "notes_on_the_results": {"notes": ["Without the coupling, neither edge is a threefold level that lies clear of the other bands, so no split-off energy is given."]}, "run_times": {"this_property": ["r²SCAN+SOC single point with band energies (12 atoms, 54 k-points, with a search for the band edges over many further k-points): 11 s on 16 vCPUs (AMD EPYC)."]}}